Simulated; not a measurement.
{"formula": "BaMgAsH", "space_group": "P3m1", "property": "effective masses", "method": {"name": "r²SCAN without spin–orbit coupling or phonons, as the bare bands' conductivity masses, averaged over each edge's carriers at 300 K", "program": "The DFT code and BoltzTraP2 26.3.1", "known_error": "In our tests against HSE06 with spin–orbit coupling, r²SCAN's mean masses were 8% off for the electrons of 12 semiconductors and 13% off for the holes of nine, which were mostly too light."}, "notes": ["A carrier's mass is the harmonic mean over directions.", "The distance to the next band is the least at one k-point, among the states within 0.1 eV of the edge.", "Coordinates of k are in the reciprocal axes of the conventional cell.", "The remaining notes are on the crystal's structure and ground state.", "The gap in r²SCAN is typically 20 to 30% too narrow, by our tests."], "structure": {"cell": {"a": 4.506, "c": 5.12}, "sites": [["Ba", "1a", 0, 0, 0], ["Mg", "1b", "1/3", "2/3", 0.4634], ["As", "1c", "2/3", "1/3", 0.5456], ["H", "1b", "1/3", "2/3", 0.0884]], "relaxed_in": "r²SCAN", "starting_structure": "a calculated one from the Alexandria database"}, "values": {"electron_mass_mₑ": 0.42, "electron_masses_by_direction_mₑ": {"in the ab plane": 0.36, "along c": 0.65}, "electron_density_of_states_mass_mₑ": 1.6, "effective_density_of_conduction_states_at_300_K_per_cm3": 5e+19, "conduction_bottom_at": "near k = (0.44, 0, 0.21)", "distance_to_the_next_conduction_band_eV": 1.23, "hole_mass_mₑ": 0.72, "hole_masses_by_direction_mₑ": {"in the ab plane": 0.58, "along c": 1.4}, "hole_density_of_states_mass_mₑ": 0.71, "effective_density_of_valence_states_at_300_K_per_cm3": 1.5e+19, "valence_top_at": "A", "distance_to_the_next_valence_band_eV": 0.26}, "ground_state": {"method": "r²SCAN", "program": "dft", "energy_above_hull_meV_per_atom": 0, "magnetic_order": "none"}, "run_times": {"this_property": ["r²SCAN single point with band energies, 6 runs (4 atoms, 5×5×5 k-mesh): from 7 s (bands at 1 k-point) to 19 s (bands at 320 k-points) on 4 vCPUs (Intel Xeon), summing to 75 s.", "BoltzTraP2, band interpolation and Boltzmann transport (4 atoms, 4 bands, 557 irreducible k-points): 8 s on 4 vCPUs (Intel Xeon).", "Together these used 5.5 vCPU-minutes."]}}